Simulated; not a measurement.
{"subject": "Diffusion of Ge in place of Si, with one Si vacancy, along the Σ11 (113)[1-10] symmetric tilt boundary of CoSi2 (fluorite)", "series": ["Vacancies, alone or with a guest, diffusing along the Σ11 (113)[1-10] symmetric tilt boundary of CoSi2 (fluorite), in which the moving element changes", "Diffusion of Ge in place of Si, with one Si vacancy, along grain boundaries of CoSi2 (fluorite), in which the boundary changes"], "method": "Plane-wave PAW r²SCAN, at a cutoff of 510 eV, with no spin–orbit coupling, zero-point energy, tunnelling or entropy. The periodic cell has 180 sites and one defect, 8.4 Å from its images. Its size is fixed, as are the atoms at its second boundary, 12.1 Å away. The perfect crystal's cell has 96 sites, and meshes that are about as dense. The perfect crystal's lowest form was also relaxed in r²SCAN in a cell of 324 sites. That changes its lowest energy by -0.10 eV in r²SCAN, and the segregation energies count from there. PBEsol and RPBE take r²SCAN's change. The perfect crystal's barriers are still the smaller cell's. A learned potential proposed the defect's forms and the hops between them, some of several atoms at once, within about 4.5 Å of the boundary. An optimiser of ours then relaxed on r²SCAN's forces the forms that might be lowest, and the forms and saddles of the lowest routes, aiming at 0.03 eV/Å, on 4 k-points and with a Gaussian smearing of 0.25 eV. Those runs had no spin. It passed by those of the host's hops that the potential, corrected by the case's DFT results, put about 0.3 eV or more under their route's top. Hops in which atoms pass from site to site in a ring round the cell, or that take an antisite about half its width from the rest of the defect, were left out. Each relaxed hop was traced from end to end, in steps that move no atom by more than about 1 Å, so a short one may have no points but its ends and its top. No frequencies were calculated. Each energy is a single point on 25 k-points, with a search for lower electronic states, extrapolated from a smearing of 0.15 eV. There the program solves a few k-points and interpolates to the rest, and the search's trials take a coarser mesh. The other methods are such single points on r²SCAN's deciding structures, on 25 k-points, scaled to their own volume of CoSi2: PBEsol (390 eV, lengths × 0.9993) and RPBE (390 eV, lengths × 1.0144). Lengths, charges and moments are r²SCAN's. A route is a chain of hops that carries Ge on without end, at least partly along the named direction, and its migration barrier is its highest point over that defect's lowest form. A guest and its vacancy or extra atom travel together, within about half the cell's width, so routes on which they part are left out. Of the host's atoms only Si was sent from site to site, so forms and routes with antisites weren't sought, though any that turned up count. They could raise or lower the barrier. Each migration barrier counts from the lowest state in its own cell, so where the boundary binds the mover it can have a higher one than the crystal and still carry more.", "known_errors": "In random cases without a gap, a second search, twice as hard and on another potential, changed the easiest direction's value by 0.03 eV on average (2% of the mean value), and by over 0.1 eV in 4 of 32, and the other direction's by 0.02 eV on average (1% of the mean value), and by over 0.1 eV in 3 of 32. In tests, mostly of metals' grain boundaries, a new search in a cell of about twice the area changed the easiest direction's value by 0.15 eV on average (8% of the mean value), and by over 0.1 eV in 7 of 12, and the other direction's by 0.13 eV on average (6% of the mean value), and by over 0.1 eV in 3 of 11. One ordered boundary or interface at 0 K isn't a real one, which is more disordered and has many routes. ", "lab_check": "Too few measurements could be compared to pass or fail our migration barriers in conducting compounds. The mean error of r²SCAN was 1.56 eV for 3 loosely measured activation energies of guests in films of TiN (205% of their size, with all of ours too high). Such measurements disagree widely, and a film may have open gaps between its grains.", "clean_boundary": {"method": "r²SCAN", "crystal": "fluorite", "sigma": 11, "disorientation_deg": 50.48, "energy_J_m2": 1.024, "excess_volume_A": 0.06, "roomiest_hole_radius_A": 2.29, "roomiest_hole_radius_in_the_bulk_A": 2.3, "repeat_in_coincidence_cells": 2, "found_by": "A search of 2,272 trials on interatomic potentials, ranked by the learned PET-MAD, varied the grains' slide, the boundary's number of atoms and its repeat, at the crystal's composition. r²SCAN relaxed the lowest candidates, and this is the lowest of those that ended soundly, or the simplest that ties with it."}, "doubts": ["At the boundary a lone Si vacancy's lowest form has antisites in r²SCAN. Those weren't sought systematically beside the guest, so the pair may be only metastable, and its values don't compare with that vacancy's."], "in_the_perfect_crystal": [{"defect": "Ge in place of Si, with one Si vacancy", "searched": {"PET-MAD": {"starts": 105, "forms": 13, "paths": 27}, "r²SCAN": {"forms": 4, "paths": 2}}, "forms": [{"form": "A", "Ge": {"neighbours_A": {"Co": [2.32, 2.32, 2.35, 2.35], "Si": [2.67, 2.67, 2.68, 2.68, 2.68]}, "next_atom_beyond_those_A": 3.71, "Voronoi_volume_A3": 14.6, "from_the_nearest_Si_site_A": 0.01, "Bader_charge_e": 0.15}, "emptiest_Si_site_before_it_was_emptied": {"neighbours_A": {"Co": [2.3, 2.3, 2.3, 2.3], "Si": [2.66, 2.66, 2.66, 2.66, 2.66, 2.66]}, "next_atom_beyond_those_A": 3.76, "Voronoi_volume_A3": 13.5}, "nearest_atom_to_that_site_now_A": 2.15, "Ge_to_that_A": 2.65, "over_the_lowest_form_eV": {"r²SCAN": 0.0}}, {"form": "B", "Ge": {"neighbours_A": {"Co": [2.35, 2.35, 2.35, 2.41], "Si": [2.63, 2.63, 2.64, 2.74, 2.74, 2.74]}, "next_atom_beyond_those_A": 3.68, "Voronoi_volume_A3": 14.2, "from_the_nearest_Si_site_A": 0.11, "Bader_charge_e": 0.2}, "emptiest_Si_site_before_it_was_emptied": {"neighbours_A": {"Co": [2.3, 2.3, 2.3, 2.3], "Si": [2.66, 2.66, 2.66, 2.66, 2.66, 2.66]}, "next_atom_beyond_those_A": 3.76, "Voronoi_volume_A3": 13.5}, "nearest_atom_to_that_site_now_A": 2.08, "Ge_to_that_A": 4.49, "over_the_lowest_form_eV": {"r²SCAN": 0.09}}, {"form": "C", "Ge": {"neighbours_A": {"Co": [2.34, 2.34, 2.34, 2.37], "Si": [2.64, 2.67, 2.67, 2.69, 2.7, 2.71]}, "next_atom_beyond_those_A": 3.72, "Voronoi_volume_A3": 14.0, "from_the_nearest_Si_site_A": 0.03, "Bader_charge_e": 0.19}, "emptiest_Si_site_before_it_was_emptied": {"neighbours_A": {"Co": [2.3, 2.3, 2.3, 2.3], "Si": [2.66, 2.66, 2.66, 2.66, 2.66, 2.66]}, "next_atom_beyond_those_A": 3.76, "Voronoi_volume_A3": 13.5}, "nearest_atom_to_that_site_now_A": 2.12, "Ge_to_that_A": 3.73, "over_the_lowest_form_eV": {"r²SCAN": 0.09}}], "main_hops": [{"hop": 1, "between_forms": ["A", "A"], "atoms_that_move_A": [["Ge", 2.64]], "Ge_at_the_top": {"neighbours_A": {"Co": [2.13, 2.13]}, "next_atom_beyond_those_A": 3.02, "Voronoi_volume_A3": 16.9, "Bader_charge_e": 0.36}, "top_over_its_two_ends_eV": {"r²SCAN": [1.52, 1.52]}, "top_over_the_lowest_form_eV": {"r²SCAN": 1.52}}, {"hop": 2, "between_forms": ["A", "C"], "atoms_that_move_A": [["Si", 2.74]], "Si_at_the_top": {"neighbours_A": {"Co": [2.11, 2.11]}, "next_atom_beyond_those_A": 2.71, "Voronoi_volume_A3": 15.8, "Bader_charge_e": 0.84}, "top_over_its_two_ends_eV": {"r²SCAN": [1.89, 1.8]}, "top_over_the_lowest_form_eV": {"r²SCAN": 1.89}}], "lowest_route_in_any_direction": {"hops_in_a_repeat": 6, "repeat_A": 3.76, "highest_hop": 2, "migration_barrier_eV": {"r²SCAN": 1.89, "PBEsol": 1.7, "RPBE": 1.61}}}], "at_the_boundary": [{"defect": "Ge in place of Si, with one Si vacancy", "searched": {"PET-MAD": {"starts": 700, "forms": 285, "paths": 580}, "r²SCAN": {"forms": 41, "paths": 27, "further_tops_looked_at": 5}}, "forms": [{"form": "A", "Ge": {"height_A": 1.42, "neighbours_A": {"Co": [2.42, 2.45, 2.5, 2.59], "Si": [2.57, 2.66, 2.66, 2.82, 2.94]}, "next_atom_beyond_those_A": 3.26, "Voronoi_volume_A3": 16.1, "from_the_nearest_Si_site_A": 0.18}, "emptiest_Si_site_before_it_was_emptied": {"height_A": 1.13, "neighbours_A": {"Co": [2.2, 2.22, 2.46, 2.47], "Si": [2.27, 2.46, 2.52, 2.63, 2.68, 2.71]}, "next_atom_beyond_those_A": 3.42, "Voronoi_volume_A3": 12.1}, "nearest_atom_to_that_site_now_A": 1.99, "Ge_to_that_A": 2.34, "over_the_lowest_form_eV": {"r²SCAN": 0.0}}, {"form": "B", "Ge": {"height_A": 0.37, "neighbours_A": {"Co": [2.45, 2.53, 2.54, 2.92, 2.95], "Si": [2.59, 2.61, 2.71, 2.83, 3.13, 3.17, 3.19]}, "next_atom_beyond_those_A": 3.79, "Voronoi_volume_A3": 16.3, "from_the_nearest_Si_site_A": 0.75}, "emptiest_Si_site_before_it_was_emptied": {"height_A": 1.1, "neighbours_A": {"Co": [2.2, 2.21, 2.42], "Si": [2.24, 2.5, 2.52, 2.57, 2.84, 2.85]}, "next_atom_beyond_those_A": 3.49, "Voronoi_volume_A3": 13.2}, "nearest_atom_to_that_site_now_A": 1.5, "Ge_to_that_A": 1.5, "over_the_lowest_form_eV": {"r²SCAN": 0.37}}, {"form": "C", "Ge": {"height_A": 1.11, "neighbours_A": {"Co": [2.26, 2.26, 2.45], "Si": [2.29, 2.53, 2.55, 2.57, 2.76, 2.84]}, "next_atom_beyond_those_A": 3.44, "Voronoi_volume_A3": 13.4, "from_the_nearest_Si_site_A": 0.05}, "emptiest_Si_site_before_it_was_emptied": {"height_A": 1.13, "neighbours_A": {"Co": [2.21, 2.22, 2.53], "Si": [2.24, 2.51, 2.53, 2.62, 2.77, 2.78]}, "next_atom_beyond_those_A": 3.57, "Voronoi_volume_A3": 13.5}, "nearest_atom_to_that_site_now_A": 1.82, "Ge_to_that_A": 4.37, "over_the_lowest_form_eV": {"r²SCAN": 1.03}}, {"form": "D", "Ge": {"height_A": 2.19, "neighbours_A": {"Co": [2.35, 2.38, 2.46, 2.56], "Si": [2.56, 2.62, 2.72, 2.78, 2.81]}, "next_atom_beyond_those_A": 3.19, "Voronoi_volume_A3": 15.5, "from_the_nearest_Si_site_A": 0.12}, "emptiest_Si_site_before_it_was_emptied": {"height_A": 1.49, "neighbours_A": {"Co": [2.26, 2.41, 2.42, 2.43], "Si": [2.49, 2.52, 2.6, 2.63, 2.83]}, "next_atom_beyond_those_A": 3.09, "Voronoi_volume_A3": 13.7}, "nearest_atom_to_that_site_now_A": 2.16, "Ge_to_that_A": 2.55, "over_the_lowest_form_eV": {"r²SCAN": 1.32}}, {"form": "E", "Ge": {"height_A": 1.44, "neighbours_A": {"Co": [2.34, 2.48, 2.5, 2.53], "Si": [2.52, 2.63, 2.64]}, "next_atom_beyond_those_A": 2.91, "Voronoi_volume_A3": 16.0, "from_the_nearest_Si_site_A": 0.12}, "emptiest_Si_site_before_it_was_emptied": {"height_A": 2.29, "neighbours_A": {"Co": [2.28, 2.3, 2.32, 2.58], "Si": [2.57, 2.63, 2.63, 2.71, 2.71, 2.71]}, "next_atom_beyond_those_A": 3.45, "Voronoi_volume_A3": 13.8}, "nearest_atom_to_that_site_now_A": 2.21, "Ge_to_that_A": 2.55, "over_the_lowest_form_eV": {"r²SCAN": 1.45}}, {"form": "F", "Ge": {"height_A": 1.0, "neighbours_A": {"Co": [2.26, 2.28, 2.44], "Si": [2.31, 2.59, 2.59, 2.63, 2.81, 2.83]}, "next_atom_beyond_those_A": 3.51, "Voronoi_volume_A3": 14.1, "from_the_nearest_Si_site_A": 0.11}, "emptiest_Si_site_before_it_was_emptied": {"height_A": 1.47, "neighbours_A": {"Co": [2.31, 2.44, 2.44, 2.49], "Si": [2.52, 2.54, 2.55, 2.62, 2.86, 2.95]}, "next_atom_beyond_those_A": 3.57, "Voronoi_volume_A3": 14.2}, "nearest_atom_to_that_site_now_A": 2.23, "Ge_to_that_A": 3.48, "over_the_lowest_form_eV": {"r²SCAN": 1.49}}, {"form": "G", "Ge": {"height_A": 0.97, "neighbours_A": {"Co": [2.26, 2.28, 2.43], "Si": [2.41, 2.6, 2.62, 2.63, 2.67, 2.67]}, "next_atom_beyond_those_A": 3.38, "Voronoi_volume_A3": 13.7, "from_the_nearest_Si_site_A": 0.17}, "emptiest_Si_site_before_it_was_emptied": {"height_A": 1.47, "neighbours_A": {"Co": [2.31, 2.44, 2.44, 2.49], "Si": [2.52, 2.54, 2.55, 2.62, 2.86, 2.95]}, "next_atom_beyond_those_A": 3.57, "Voronoi_volume_A3": 14.2}, "nearest_atom_to_that_site_now_A": 2.06, "Ge_to_that_A": 3.47, "over_the_lowest_form_eV": {"r²SCAN": 1.52}}, {"form": "H", "Ge": {"height_A": 2.25, "neighbours_A": {"Co": [2.34, 2.37, 2.38, 2.63], "Si": [2.57, 2.64, 2.69, 2.72, 2.74, 2.77]}, "next_atom_beyond_those_A": 3.39, "Voronoi_volume_A3": 14.4, "from_the_nearest_Si_site_A": 0.05}, "emptiest_Si_site_before_it_was_emptied": {"height_A": 2.29, "neighbours_A": {"Co": [2.28, 2.29, 2.3, 2.64], "Si": [2.57, 2.6, 2.6, 2.68, 2.74, 2.75]}, "next_atom_beyond_those_A": 3.49, "Voronoi_volume_A3": 13.8}, "nearest_atom_to_that_site_now_A": 2.2, "Ge_to_that_A": 3.73, "over_the_lowest_form_eV": {"r²SCAN": 1.64}}], "main_hops": [{"hop": 1, "between_forms": ["B", "F"], "atoms_that_move_A": [["Si", 2.28], ["Ge", 1.39]], "Ge_at_the_top": {"height_A": 0.79, "neighbours_A": {"Co": [2.3, 2.32, 2.42], "Si": [2.6, 2.66, 2.7, 2.71, 2.72, 2.74]}, "next_atom_beyond_those_A": 3.37, "Voronoi_volume_A3": 15.1}, "top_over_its_two_ends_eV": {"r²SCAN": [1.37, 0.25]}, "top_over_the_lowest_form_eV": {"r²SCAN": 1.74}}, {"hop": 2, "between_forms": ["one that isn't listed", "one that isn't listed"], "atoms_that_move_A": [["Si", 2.18]], "Si_at_the_top": {"height_A": 1.62, "neighbours_A": {"Co": [2.17, 2.26]}, "next_atom_beyond_those_A": 2.55, "Voronoi_volume_A3": 15.2}, "top_over_the_lowest_form_eV": {"r²SCAN": 1.98}}, {"hop": 3, "between_forms": ["G", "C"], "atoms_that_move_A": [["Si", 2.3]], "Si_at_the_top": {"height_A": 1.55, "neighbours_A": {"Co": [2.17, 2.28]}, "next_atom_beyond_those_A": 2.53, "Voronoi_volume_A3": 15.6}, "top_over_its_two_ends_eV": {"r²SCAN": [0.5, 1.0]}, "top_over_the_lowest_form_eV": {"r²SCAN": 2.03}}, {"hop": 4, "between_forms": ["E", "D"], "atoms_that_move_A": [["Ge", 2.46]], "Ge_at_the_top": {"height_A": 1.65, "neighbours_A": {"Co": [2.18, 2.25]}, "next_atom_beyond_those_A": 2.61, "Voronoi_volume_A3": 17.8}, "top_over_its_two_ends_eV": {"r²SCAN": [0.76, 0.9]}, "top_over_the_lowest_form_eV": {"r²SCAN": 2.21}}, {"hop": 5, "between_forms": ["one that isn't listed", "one that isn't listed"], "atoms_that_move_A": [["Si", 2.5]], "Si_at_the_top": {"height_A": 1.38, "neighbours_A": {"Co": [2.2, 2.22], "Si": [2.44]}, "next_atom_beyond_those_A": 2.77, "Voronoi_volume_A3": 16.3}, "top_over_the_lowest_form_eV": {"r²SCAN": 2.41}}, {"hop": 6, "between_forms": ["H", "D"], "atoms_that_move_A": [["Si", 2.48]], "Si_at_the_top": {"height_A": 1.68, "neighbours_A": {"Co": [2.14, 2.21], "Si": [2.49]}, "next_atom_beyond_those_A": 2.88, "Voronoi_volume_A3": 17.0}, "top_over_its_two_ends_eV": {"r²SCAN": [0.83, 1.15]}, "top_over_the_lowest_form_eV": {"r²SCAN": 2.47}}], "lowest_route_along_[1-10]": {"hops_in_a_repeat": 22, "repeat_A": {"[1-10]": 7.52, "[33-2]": 0.0}, "highest_hop": 3, "migration_barrier_eV": {"r²SCAN": 2.03, "PBEsol": 1.78, "RPBE": 1.78}}, "lowest_route_along_[33-2]": {"hops_in_a_repeat": 26, "repeat_A": {"[1-10]": 5.64, "[33-2]": 6.23}, "highest_hop": 6, "migration_barrier_eV": {"r²SCAN": 2.47, "PBEsol": 2.35, "RPBE": 2.11}}}], "result": {"in the perfect crystal": {"migration_barrier_eV": {"r²SCAN": 1.89, "PBEsol": 1.7, "RPBE": 1.61}}, "along [1-10]": {"migration_barrier_eV": {"r²SCAN": 2.03, "PBEsol": 1.78, "RPBE": 1.78}}, "along [33-2]": {"migration_barrier_eV": {"r²SCAN": 2.47, "PBEsol": 2.35, "RPBE": 2.11}}, "segregation_energy_eV_negative_if_bound": {"r²SCAN": -1.88, "PBEsol": -1.9, "RPBE": -1.64}, "easiest_top_over_the_lowest_state_in_the_perfect_crystal_eV": {"r²SCAN": 0.14, "PBEsol": -0.13, "RPBE": 0.14}, "easiest_direction_less_the_perfect_crystal_eV": {"r²SCAN": 0.14, "PBEsol": 0.08, "RPBE": 0.17}, "agreement": "The methods agree on the sign. In r²SCAN, PBEsol and RPBE the migration barrier is higher along the boundary. They span 0.09 eV, or 53% of the largest.", "with_the_segregation_energy_counted": {"about": "That difference plus the segregation energy is the change in the activation energy of the flux that this defect carries, while it's dilute and in equilibrium with the perfect crystal. A strongly bound one soon fills its sites, and then gains less. Another defect may carry more.", "easiest_direction_less_the_perfect_crystal_eV": {"r²SCAN": -1.75, "PBEsol": -1.83, "RPBE": -1.47}, "agreement": "The methods agree on the sign. In r²SCAN, PBEsol and RPBE that flux has a lower activation energy along the boundary. They span 0.36 eV, or 20% of the largest."}, "log10_rates": {"about": "The common logarithm of (kT/h) exp(−E/kT), per second, with that migration barrier as E. The prefactor is assumed, and entropies and correlation are left out, so it may be off by a few powers of ten. It's for a defect that is already there.", "at_100_C": {"easiest direction": {"r²SCAN": -14.5, "PBEsol": -11.2, "RPBE": -11.2, "spread": 3.3}, "perfect crystal": {"r²SCAN": -12.6, "PBEsol": -10.1, "RPBE": -8.9, "spread": 3.7}}, "at_400_C": {"easiest direction": {"r²SCAN": -2.1, "PBEsol": -0.2, "RPBE": -0.2, "spread": 1.9}, "perfect crystal": {"r²SCAN": -1.0, "PBEsol": 0.4, "RPBE": 1.1, "spread": 2.1}}}}, "structures": {"of": "Ge in place of Si, with one Si vacancy, at the boundary, relaxed in r²SCAN", "cell_A": [[9.3966, 6.233, 0.0], [-5.638, 6.233, 0.0], [0.0, 0.0, 24.167]], "boundary_at_z_A": 12.08, "symbols": "Co Co Co Co Co Co Si Si Si Si Si Si Si Si Si Si Si Si Si Si Si Si Si Si Si Si Co Co Co Co Co Co Co Co Co Co Co Co Co Co Co Co Co Co Co Co Co Co Co Co Co Co Co Co Co Co Co Co Co Co Co Co Co Co Co Co Co Co Co Co Co Co Co Co Co Co Co Co Co Co Si Si Si Si Si Si Si Si Si Si Si Si Si Si Si Si Si Si Si Si Si Si Si Si Si Si Si Si Si Si Si Si Si Si Si Si Si Si Si Si Si Si Si Si Si Si Si Si Si Si Si Si Si Si Si Si Si Si Si Si Si Si Si Si Si Si Si Si Si Si Si Si Si Si Si Si Si Si Si Si Si Si Si Si Si Si Si Si Si Si Si Si Si Si Si Si Si Si Ge", "lowest_form_A": [[7.51, 2.23, 22.85], [1.81, 0.6, 24.09], [5.7, 0.65, 24.14], [9.39, 8.46, 22.85], [3.69, 6.83, 24.09], [7.58, 6.89, 24.14], [5.77, 3.02, 0.04], [1.75, 3.0, 0.04], [3.74, 4.72, 1.1], [7.53, 4.78, 1.14], [3.75, 0.21, 1.38], [7.53, 0.15, 1.49], [1.9, 6.19, 22.57], [3.75, 0.09, 22.69], [7.52, 4.69, 23.04], [3.75, 4.53, 23.04], [7.65, 9.26, 0.04], [3.63, 9.23, 0.04], [5.62, 10.95, 1.1], [9.41, 11.02, 1.14], [5.63, 6.44, 1.38], [9.41, 6.39, 1.49], [3.78, 12.42, 22.57], [5.63, 6.33, 22.69], [9.4, 10.92, 23.04], [5.63, 10.76, 23.04], [5.64, 4.11, 2.04], [1.87, 4.05, 2.06], [3.77, 1.21, 3.46], [7.52, 1.22, 3.48], [3.76, 4.64, 5.26], [7.52, 4.64, 5.28], [1.89, 1.76, 6.74], [5.65, 1.77, 6.78], [5.63, 5.18, 8.5], [1.91, 5.2, 8.55], [7.54, 2.36, 9.99], [3.75, 2.27, 10.02], [1.88, 4.01, 10.78], [7.61, 5.64, 12.07], [3.64, 5.55, 12.16], [3.75, 2.11, 14.12], [7.55, 2.18, 14.09], [5.63, 5.01, 15.53], [1.87, 5.02, 15.57], [5.64, 1.6, 17.32], [1.87, 1.59, 17.34], [7.52, 4.49, 18.8], [3.76, 4.47, 18.84], [3.76, 1.05, 20.58], [7.51, 1.06, 20.59], [1.85, 3.91, 22.08], [5.66, 3.96, 22.09], [7.52, 10.35, 2.04], [3.75, 10.28, 2.06], [5.64, 7.44, 3.46], [9.4, 7.45, 3.49], [5.64, 10.87, 5.27], [9.4, 10.88, 5.28], [3.76, 7.99, 6.73], [7.52, 8.01, 6.77], [7.53, 11.44, 8.52], [3.75, 11.43, 8.53], [9.43, 8.57, 10.0], [5.64, 8.61, 9.98], [3.76, 10.25, 10.79], [9.45, 11.86, 12.03], [5.57, 11.85, 12.06], [5.58, 8.35, 14.05], [9.39, 8.42, 14.14], [7.49, 11.25, 15.52], [3.76, 11.24, 15.56], [7.5, 7.84, 17.31], [3.76, 7.83, 17.33], [9.39, 10.72, 18.8], [5.64, 10.7, 18.84], [5.64, 7.28, 20.58], [9.39, 7.3, 20.59], [3.73, 10.14, 22.08], [7.54, 10.19, 22.1], [5.64, 1.8, 2.29], [1.88, 1.77, 2.29], [3.77, 3.5, 3.28], [7.51, 3.5, 3.3], [1.88, 5.2, 4.05], [5.64, 5.2, 4.06], [1.89, 0.65, 4.74], [5.64, 0.66, 4.75], [3.77, 2.33, 5.55], [7.52, 2.34, 5.56], [1.89, 4.08, 6.45], [5.64, 4.07, 6.45], [3.76, 5.75, 7.26], [7.52, 5.75, 7.27], [7.54, 1.21, 7.98], [3.76, 1.2, 7.96], [1.9, 2.87, 8.69], [5.66, 2.9, 8.76], [7.43, 4.66, 9.73], [3.83, 4.57, 9.7], [7.66, 0.11, 10.6], [1.88, 1.56, 10.95], [5.68, 1.68, 10.95], [3.65, 3.19, 12.13], [7.65, 3.25, 12.09], [5.65, 1.51, 13.18], [1.86, 1.46, 13.22], [5.61, 6.04, 13.47], [1.87, 6.09, 13.58], [3.75, 4.43, 14.36], [7.51, 4.47, 14.33], [5.64, 2.74, 15.34], [1.88, 2.74, 15.37], [7.53, 1.04, 16.1], [3.75, 1.03, 16.14], [7.51, 5.58, 16.79], [3.76, 5.57, 16.81], [5.63, 3.91, 17.62], [1.88, 3.9, 17.64], [7.52, 2.18, 18.5], [3.76, 2.17, 18.52], [5.64, 0.5, 19.32], [1.87, 0.5, 19.33], [1.87, 5.05, 20.03], [5.64, 5.04, 20.03], [7.51, 3.38, 20.75], [3.76, 3.34, 20.82], [1.95, 1.62, 21.76], [5.56, 1.64, 21.78], [7.52, 8.04, 2.29], [3.76, 8.0, 2.29], [5.65, 9.73, 3.29], [9.39, 9.73, 3.3], [3.76, 11.43, 4.06], [7.52, 11.44, 4.07], [3.77, 6.89, 4.73], [7.51, 6.9, 4.75], [5.65, 8.56, 5.55], [9.4, 8.57, 5.56], [3.76, 10.29, 6.47], [7.52, 10.31, 6.46], [5.63, 11.98, 7.27], [9.43, 11.98, 7.28], [9.4, 7.44, 7.96], [5.63, 7.45, 7.97], [3.76, 9.08, 8.73], [7.51, 9.15, 8.74], [9.35, 10.89, 9.71], [5.71, 10.87, 9.71], [9.36, 6.3, 10.52], [7.54, 12.39, 10.63], [3.72, 7.73, 12.94], [7.51, 8.0, 10.96], [5.48, 9.46, 12.08], [9.5, 9.48, 12.12], [7.51, 7.74, 13.18], [7.52, 12.26, 13.46], [3.75, 12.32, 13.57], [5.63, 10.66, 14.33], [9.39, 10.71, 14.36], [7.47, 8.97, 15.33], [3.76, 8.94, 15.33], [9.39, 7.27, 16.12], [5.62, 7.27, 16.09], [9.38, 11.82, 16.79], [5.63, 11.8, 16.82], [7.5, 10.14, 17.62], [3.76, 10.13, 17.62], [9.38, 8.41, 18.5], [5.63, 8.4, 18.52], [7.52, 6.74, 19.32], [3.75, 6.73, 19.33], [3.75, 11.28, 20.03], [7.52, 11.28, 20.03], [9.39, 9.61, 20.76], [5.64, 9.57, 20.82], [3.83, 7.86, 21.76], [7.44, 7.88, 21.78], [5.52, 6.26, 10.66]], "top_of_the_easiest_route_A": [[7.51, 2.23, 22.85], [1.81, 0.6, 24.09], [5.7, 0.65, 24.14], [9.39, 8.46, 22.85], [3.69, 6.83, 24.09], [7.58, 6.89, 24.14], [5.77, 3.02, 0.04], [1.75, 3.0, 0.04], [3.74, 4.72, 1.1], [7.53, 4.78, 1.14], [3.75, 0.21, 1.38], [7.53, 0.15, 1.49], [1.9, 6.19, 22.57], [3.75, 0.09, 22.69], [7.52, 4.69, 23.04], [3.75, 4.53, 23.04], [7.65, 9.26, 0.04], [3.63, 9.23, 0.04], [5.62, 10.95, 1.1], [9.41, 11.02, 1.14], [5.63, 6.44, 1.38], [9.41, 6.39, 1.49], [3.78, 12.42, 22.57], [5.63, 6.33, 22.69], [9.4, 10.92, 23.04], [5.63, 10.76, 23.04], [5.64, 4.11, 2.03], [1.87, 4.05, 2.06], [3.76, 1.21, 3.45], [7.52, 1.22, 3.48], [3.76, 4.64, 5.25], [7.52, 4.66, 5.27], [1.86, 1.74, 6.72], [5.64, 1.78, 6.74], [5.64, 5.21, 8.5], [1.89, 5.16, 8.51], [7.47, 2.26, 9.98], [3.73, 2.37, 9.95], [1.89, 3.99, 10.78], [7.56, 5.63, 12.02], [3.72, 5.6, 12.07], [3.83, 2.15, 14.06], [7.49, 2.18, 14.09], [5.64, 5.02, 15.54], [1.91, 5.01, 15.58], [5.64, 1.6, 17.32], [1.9, 1.59, 17.33], [7.51, 4.49, 18.81], [3.76, 4.47, 18.85], [3.76, 1.05, 20.59], [7.52, 1.06, 20.59], [1.85, 3.91, 22.08], [5.66, 3.96, 22.1], [7.52, 10.35, 2.04], [3.75, 10.28, 2.06], [5.64, 7.45, 3.46], [9.39, 7.45, 3.48], [5.65, 10.88, 5.28], [9.39, 10.88, 5.27], [3.75, 7.98, 6.73], [7.51, 8.04, 6.79], [7.57, 11.5, 8.54], [3.73, 11.38, 8.52], [9.46, 8.52, 10.01], [5.6, 8.52, 10.01], [3.72, 10.2, 10.76], [9.54, 11.79, 12.16], [5.46, 11.74, 12.12], [5.62, 8.36, 14.12], [9.4, 8.41, 14.16], [7.51, 11.25, 15.55], [3.74, 11.24, 15.58], [7.52, 7.84, 17.34], [3.75, 7.83, 17.33], [9.4, 10.72, 18.81], [5.64, 10.7, 18.85], [5.64, 7.28, 20.59], [9.4, 7.3, 20.59], [3.73, 10.14, 22.08], [7.54, 10.19, 22.1], [5.64, 1.8, 2.29], [1.88, 1.77, 2.29], [3.77, 3.5, 3.27], [7.5, 3.5, 3.3], [1.88, 5.2, 4.04], [5.64, 5.21, 4.06], [1.88, 0.66, 4.72], [5.63, 0.67, 4.74], [3.76, 2.33, 5.54], [7.52, 2.35, 5.55], [1.88, 4.06, 6.43], [5.64, 4.08, 6.45], [3.75, 5.74, 7.25], [7.52, 5.76, 7.26], [7.51, 1.18, 7.94], [3.76, 1.25, 7.9], [1.87, 2.86, 8.68], [5.63, 2.9, 8.76], [7.4, 4.56, 9.71], [3.85, 4.63, 9.72], [7.46, 0.03, 10.53], [5.64, 6.17, 10.61], [2.01, 1.29, 10.78], [4.97, 0.69, 10.53], [3.72, 3.24, 12.07], [7.55, 3.24, 12.08], [5.66, 1.52, 12.96], [5.64, 6.03, 13.47], [1.88, 6.09, 13.6], [3.77, 4.44, 14.34], [7.5, 4.46, 14.34], [5.64, 2.72, 15.33], [1.92, 2.74, 15.37], [7.51, 1.04, 16.1], [3.77, 1.04, 16.09], [7.5, 5.58, 16.81], [3.78, 5.57, 16.83], [5.63, 3.9, 17.62], [1.89, 3.9, 17.64], [7.51, 2.18, 18.51], [3.77, 2.17, 18.52], [5.65, 0.5, 19.32], [1.88, 0.5, 19.33], [1.88, 5.04, 20.03], [5.64, 5.04, 20.04], [7.51, 3.38, 20.76], [3.77, 3.34, 20.83], [1.95, 1.62, 21.76], [5.56, 1.64, 21.78], [7.51, 8.04, 2.29], [3.77, 8.0, 2.29], [5.65, 9.74, 3.29], [9.38, 9.73, 3.3], [3.76, 11.43, 4.06], [7.52, 11.44, 4.06], [3.76, 6.89, 4.73], [7.51, 6.91, 4.77], [5.64, 8.57, 5.56], [9.38, 8.57, 5.56], [3.76, 10.3, 6.44], [7.52, 10.34, 6.48], [5.63, 11.97, 7.31], [9.43, 11.99, 7.25], [9.39, 7.42, 7.96], [5.63, 7.45, 7.96], [3.73, 9.08, 8.7], [7.52, 9.18, 8.78], [9.33, 10.83, 9.72], [5.76, 10.92, 9.81], [9.34, 6.25, 10.51], [3.72, 7.78, 10.94], [7.52, 7.93, 10.95], [5.51, 9.43, 12.12], [9.51, 9.44, 12.12], [7.53, 7.75, 13.19], [3.74, 7.7, 13.21], [7.55, 12.19, 13.44], [3.71, 12.3, 13.6], [5.63, 10.68, 14.37], [9.4, 10.69, 14.39], [7.5, 8.98, 15.36], [3.75, 8.97, 15.36], [9.4, 7.26, 16.14], [5.64, 7.27, 16.14], [9.4, 11.81, 16.8], [5.64, 11.8, 16.82], [7.51, 10.14, 17.63], [3.76, 10.13, 17.64], [9.41, 8.41, 18.51], [5.63, 8.4, 18.52], [7.52, 6.73, 19.33], [3.75, 6.73, 19.33], [3.75, 11.28, 20.04], [7.53, 11.28, 20.03], [9.39, 9.61, 20.76], [5.64, 9.57, 20.82], [3.83, 7.85, 21.76], [7.44, 7.88, 21.78], [1.9, 1.47, 13.12]]}, "run_times": ["search for forms and paths on the learned potential PET-MAD (179 atoms): 12,509 s on 16 vCPUs (AMD EPYC 9755).", "r²SCAN relaxations of forms, paths and saddles in the DFT code, 17 runs (179 atoms): 14 to 170 s each on one H100.", "force constants on the learned potential PET-MAD, from which DFT's optimiser starts, 14 runs (179 atoms): 88 to 928 s each on 8 vCPUs (AMD EPYC 9755).", "search for forms and paths on the learned potential PET-MAD, 10 runs (95 to 179 atoms): 1 to 1,345 s each on 8 vCPUs (AMD EPYC 9755).", "r²SCAN single point, with a search for lower electronic states, in the DFT code, 17 runs (179 to 324 atoms): 57 to 86 s each on one H100.", "PBEsol stresses of the perfect crystal, for its lattice, in the DFT code (3 atoms): 6 s on 16 vCPUs (AMD EPYC).", "PBEsol single point, with a search for lower electronic states, in the DFT code, 6 runs (179 to 180 atoms): 23 to 25 s each on one H100.", "RPBE stresses of the perfect crystal, for its lattice, in the DFT code (3 atoms): 6 s on 16 vCPUs (AMD EPYC).", "RPBE single point, with a search for lower electronic states, in the DFT code, 5 runs (179 atoms): 23 to 41 s each on one H100.", "RPBE single point, with a search for lower electronic states, in the DFT code (180 atoms): 26 s on one H200.", "r²SCAN relaxations of forms, paths and saddles in the DFT code, 5 runs (95 atoms): 268 to 767 s each on 8 vCPUs (AMD EPYC 9755).", "r²SCAN single point, with a search for lower electronic states, in the DFT code, 7 runs (95 to 96 atoms): 340 to 887 s each on 8 vCPUs (AMD EPYC, AMD EPYC 9755).", "PBEsol single point, with a search for lower electronic states, in the DFT code, 3 runs (95 to 96 atoms): 149 to 331 s each on 8 vCPUs (AMD EPYC, AMD EPYC 9755).", "RPBE single point, with a search for lower electronic states, in the DFT code, 3 runs (95 to 96 atoms): 137 to 326 s each on 8 vCPUs (AMD EPYC, AMD EPYC 9755).", "r²SCAN relaxation (95 atoms): 86 s on 8 vCPUs (AMD EPYC 9755).", "r²SCAN relaxation (323 atoms): 499 s on 16 vCPUs (AMD EPYC 9755)."]}